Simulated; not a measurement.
{"property": "binding energies and charge levels of a defect pair", "host": "wurtzite GaN", "formula": "GaN", "space_group": "P6_3mc", "defect": "Ge on a site of Ga next to Ge on a site of Ga", "symbol": "Ge_Ga–Ge_Ga", "method": "The defects' values and the gaps are calculated by DFT, and not measured. The main ones are the hybrid HSE06's, with r²SCAN's beside them where those were obtained. The program is the DFT code, a plane-wave PAW code, at 420 eV, with one mean-value k-point in each supercell. In every functional the cell is held at r²SCAN's lattice, and the host's sites and the distances between them are r²SCAN's. At each charge r²SCAN relaxed many starts in the small cell (sites, bonds made or broken, spins and random moves), and the best of those in the main cell. HSE06 then relaxed the best few at the charges that might be stable, with further starts where a carrier might settle on one atom. Charged cells have Kumagai and Oba's correction (Phys. Rev. B 89, 195205), by our own code, with the static permittivity. Band edges are the perfect crystal's in the same functional, a hybrid's from a coarse mesh plus r²SCAN's change to a fine one, and they aren't shifted to the measured gap. As a check of the size, r²SCAN's lowest structures were relaxed again in the large cell. There is no spin–orbit coupling, dispersion term or vibrational energy. Each run's spin is collinear and fixed. Open shells with no net spin were tried only on dangling bonds in a covalent crystal, or where some moments had turned over by themselves. Holes on separate anions were mostly tried only with parallel spins, so their net spin is undecided.", "known_error": "Against 60 measured levels of pairs, most of them in Si and none a deep one in an oxide, this method's HSE06 missed by 0.09 eV on average and by at most 0.42, so close levels or spins may be in the wrong order, and 14 of the 60 came out metastable or at or beyond a band's edge. Against 18 measured binding energies HSE06 missed by 0.21 eV on average and by at most 0.74, nearly always binding too strongly. Other functionals' values weren't checked against measurements. Levels in wide-gap oxides and nitrides are probably less sure, since they move with the share of exact exchange. The large cell moved about 95% of r²SCAN's levels and bindings by 0.09 eV or less, though it tends to move a layered host's further. Searching 61 defects again, with three times the random moves, found a lower state in HSE06 for 5 of them, by 0.2 to 0.5 eV, and at 7 of 183 stable charges.", "definitions": "The two parts are nearest neighbours of their kinds of site, and an interstitial lies beside its partner or on an atom beside it. A binding energy is the separate parts' energy less the pair's, so it's positive where they attract. At a fixed charge the parts share it in the cheapest way that their counted states allow, which may leave a hole (h⁺) or an electron (e⁻) to the crystal. At a given Fermi level each has its own stable charge, and electrons come and go at that level. A neutral defect is the lowest of its neutral state and its charged ones with their carriers given to the crystal, at the band's edge or self-trapped. Each charge has the lowest sites, shape and spin that were found for it, so a level may join states on unlike sites. Levels are thermodynamic. Stable charges, structures and unlabelled values are HSE06's. A level at or just beyond an edge is of a localised state, and may lie inside the real gap, above all where HSE06's is too narrow. Another functional's values are for the same charges, from its own valence band, and may lie outside its own gap. They're left out where no such state was obtained in it, or its lowest isn't counted. A state isn't counted if a carrier has over 30% of its weight spread on the far half of the atoms, so shallow, hydrogen-like levels are missing, and such a donor or acceptor shows as charged across the gap. Nor is one in which the host breaks down at an extreme charge, by joining its anions with more holes than the parts bring or by further atoms leaving their sites, though most that have a milder charge's shape do count, as do most pairs with v_O at +2. Such states weren't searched in full. A state's energy is its cell's less the perfect cell's, with its electrons exchanged at the valence band's top and no reservoir for its atoms. Its nearest atoms are in Å from its middle. An atom's moment is the spin in its share of the cell, which can be a neighbour's dangling bond's. A small v is a vacancy.", "notes_with_values_in_HSE06_unless_they_name_another_method": [], "band_gap_eV": {"HSE06": 3.2, "r2SCAN": 2.35}, "binding_energies": {"at_fixed_charge": [{"reaction": "Ge_Ga(+1) + Ge_Ga(+1) → Ge_Ga–Ge_Ga(+2)", "binding_eV": {"HSE06": -0.51, "r2SCAN": -0.5, "r2SCAN_in_the_large_cell": -0.5}}], "by_fermi_level_in_HSE06": [{"fermi_level": "the valence band's top", "reaction": "Ge_Ga(+1) + Ge_Ga(+1) → Ge_Ga–Ge_Ga(+2)", "binding_eV": {"HSE06": -0.51}}, {"fermi_level": "mid-gap", "reaction": "Ge_Ga(+1) + Ge_Ga(+1) → Ge_Ga–Ge_Ga(+2)", "binding_eV": {"HSE06": -0.51}}, {"fermi_level": "the conduction band's bottom", "reaction": "Ge_Ga(+1) + Ge_Ga(+1) → Ge_Ga–Ge_Ga(+2)", "binding_eV": {"HSE06": -0.51}}], "between_neutral_defects_in_HSE06": {"binding_eV": {"HSE06": -0.51}, "with_their_carriers_in_the_crystal": ["Ge_Ga–Ge_Ga(+2)", "Ge_Ga(+1)"]}, "further_apart_in_r2SCAN": {"charge": 2, "about": "Some pairings beyond nearest neighbours, on the nearest pair's kinds of site, each relaxed once at its spin, with no search. A negative energy means that it's bound more strongly.", "pairings": [{"sites_apart_Å": 4.5, "energy_above_the_nearest_pair_eV": {"r2SCAN": -0.2}}, {"sites_apart_Å": 4.5, "energy_above_the_nearest_pair_eV": {"r2SCAN": -0.19}}, {"sites_apart_Å": 4.5, "energy_above_the_nearest_pair_eV": {"r2SCAN": -0.18}}]}}, "stable_charges_in_HSE06": [2], "charge_transition_levels": [], "parts_alone": {"Ge_Ga": {"stable_charges_in_HSE06": [1], "charge_transition_levels": []}}, "states": [{"method": "HSE06", "charge": 2, "stable_for_fermi_levels_eV": [0.0, 3.2], "net_spin_μB": 0, "structure": "One Ge lies on a 4-fold site of Ga, with 4 N at 1.87 to 1.92 Å. One Ge lies on a 4-fold site of Ga, with 4 N at 1.87 to 1.92 Å. Those two atoms are 3.20 Å apart.", "energy_eV": {"HSE06": -1026.752}, "of_which_Kumagai_Oba_correction_eV": 0.719, "nearest_atoms": ["Ge 0.80 -1.38 0.00", "Ge -0.80 1.38 0.00", "N -0.73 -2.26 -0.63", "N 2.33 -2.24 -0.63", "N -0.77 3.14 -0.63", "N -2.32 0.50 -0.63", "N -0.78 1.38 1.88", "N 0.81 -1.37 1.88", "N 0.75 0.43 -0.60"]}, {"method": "HSE06", "charge": 0, "stable_for_fermi_levels_eV": null, "net_spin_μB": 0, "structure": "One Ge lies on a 4-fold site of Ga, with 4 N at 1.81 to 1.89 Å. One Ge lies on a 4-fold site of Ga, with 3 N at 1.99 to 2.00 Å. Those two atoms are 3.25 Å apart. Of the host's other atoms, these have drawn together: Ga–N from 3.23 to 2.14 Å.", "energy_eV": {"HSE06": -1019.788}, "of_which_Kumagai_Oba_correction_eV": 0}], "search": {"charges_tried": [0, 1, 2, 3, 4], "r2SCAN_relaxations_in_the_small_cell": 204, "r2SCAN_relaxations_in_the_main_cell": 12, "HSE06_relaxations": 5}, "host_crystal": {"lattice": "relaxed in r²SCAN", "primitive_cell_Å": ["3.1830 0.0000 0.0000", "-1.5915 2.7566 0.0000", "0.0000 0.0000 5.1833"], "atoms_Å": ["Ga 0.0000 1.8377 0.0001", "Ga 1.5915 0.9189 2.5917", "N 0.0000 1.8377 1.9530", "N 1.5915 0.9189 4.5447"], "static_permittivity_in_r2SCAN_xx_yy_zz": [9.6, 9.6, 10.6], "supercells": {"small": {"atoms": 72, "nearest_image_Å": 9.9}, "main": {"atoms": 156, "nearest_image_Å": 12.6, "matrix": [[3, -1, 1], [-2, -3, 2], [1, -2, -2]], "k_point": [0.23, 0.27, 0.25]}, "large": {"atoms": 312, "nearest_image_Å": 16.4}}}, "run_times": ["search of many r²SCAN relaxations, four at a time, in the small cell, 7 runs (72 atoms): 450 to 1,145 s each on 16 vCPUs (AMD EPYC, Intel Xeon).", "r²SCAN relaxation, in the main cell, 17 runs: 49 to 233 s each on 8 vCPUs (AMD EPYC, Intel Xeon).", "HSE06 band edges, in the primitive cell (4 atoms): 11 s on 32 vCPUs (AMD EPYC).", "r²SCAN band edges, in the primitive cell, 2 runs (4 atoms): 6 to 9 s each on 32 vCPUs (AMD EPYC).", "HSE06 relaxation, in the main cell, 6 runs: 6 to 17 s each on one H100.", "r²SCAN relaxation, in the large cell: 58 s on 32 vCPUs (AMD EPYC).", "r²SCAN relaxation, in the large cell: 5 s on one H100."]}